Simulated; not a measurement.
{"formula": "TlWF6", "space_group": "P-1", "property": "magnetic ordering temperature, exchange couplings and magnons", "method": {"name": "r²SCAN+U (U = 3 eV on W) fit to collinear orders' energies, with a classical Monte Carlo", "program": "The DFT code and UppASD 6.0.2", "known_error": "On oxides and fluorides with a U it was mostly too low, and came within a quarter of the measured ordering temperature for 7 of 9 in our first test but only 1 of 11 in a second, where it gave 0.1 to 2 times the measured one, and it was far too high for a ferromagnetic iodide."}, "notes": ["These values belong to the calculated collinear order, which may well not be the real one, and another order would have others.", "The couplings are from the energies of collinear orders, with the relaxed crystal held. 20 runs were made, in cells of up to 32 atoms. The k-meshes have 18 to 40 points.", "The model leaves out anisotropy, which can hold a collinear order against a small gain.", "The Curie–Weiss temperature is much rougher than an ordering temperature, and can have the wrong sign where couplings compete.", "A coupling's neighbours are the number of such pairs that an atom of its first site has, on average.", "With the same couplings, quantum spins S would have mean-field and Curie–Weiss temperatures (S + 1)/S times as large as these classical ones.", "With a U the couplings and magnons may still be too strong. Classical spins order too low, which can hide that in the temperature.", "The values leave out spin–orbit coupling.", "The remaining notes are on the crystal's structure and ground state.", "The gap in r²SCAN+U may be too narrow, but a U on Mo or W can also open a gap in a crystal that is really a metal.", "The magnetic orders were compared without spin–orbit coupling, which is strong on W, and can change which is lowest.", "r²SCAN+U can choose the wrong magnetic order, or give one to a crystal that really has none.", "A U can give moments to a compound with one d electron that really has none, as it does the metal SrVO₃, and VO₂, whose ions really pair.", "With a U, an order of the d orbitals can distort a crystal far more than it really does."], "caution": "Some of these results are doubtful; see the notes after them.", "values": {"curie_temperature_K": null, "mean_field_temperature_K": null, "curie_weiss_temperature_K": -0.17, "model_keeps_the_order": false, "magnon_bandwidth_meV": null, "mean_spins_with_what_they_induce_μB": {"W": 1.0}, "chief_couplings": [{"pair": "W–W", "distance_Å": 4.94, "neighbours": 2, "J_meV": 0.02}, {"pair": "W–W", "distance_Å": 5.15, "neighbours": 2, "J_meV": 0.01}, {"pair": "W–W", "distance_Å": 5.18, "neighbours": 2, "J_meV": -0.05}]}, "structure": {"cell": {"a": 4.935, "b": 5.145, "c": 5.18, "alpha": 96.47, "beta": 96.01, "gamma": 96.83}, "sites": [["Tl", "1a", 0, 0, 0], ["W", "1h", 0.5, 0.5, 0.5], ["F", "2i", 0.185, 0.583, 0.2986], ["F", "2i", 0.3062, 0.1861, 0.5828], ["F", "2i", 0.4356, 0.7079, 0.8134]], "relaxed_in": "r²SCAN+U (U = 3 eV on W)", "starting_structure": "a calculated one, made by putting other elements into a structure from the Materials Project or the Crystallography Open Database and relaxing it with the learned potential PET-OMat"}, "ground_state": {"method": "r²SCAN+U", "program": "dft", "energy_above_hull_meV_per_atom": 0, "magnetic_order": "ferromagnetic", "kind_of_order_is_decided_in_this_method": false}, "notes_on_the_results": {"notes": ["They are fitted to E = −Σ J e·e over pairs of unit vectors, so a positive J favours parallel spins. There are 7 couplings, out to 7.5 Å, which take in those of longer bonds. Of the couplings, 4 are too small to tell from none, and taken as none. The fit misses the energies by 0.01 meV per spin, where those energies span 0.18 meV per spin. One of the orders lies 0.10 meV per spin below the calculated order.", "All of one atom's couplings add up to: W −0.04 meV.", "Cooled in UppASD, the model ends in another collinear order, 0.11 meV per spin below this order. In that state the W–W pairs at 5.18 Å that are parallel in this order have a mean cosine of −1.00.", "In a classical Monte Carlo (UppASD) the cooled state orders at 0.42 K, against 0.65 K in mean field. Since that state isn't the collinear order that was calculated, neither of its temperatures is given as a value.", "The remaining notes are on the crystal's structure and ground state.", "The crystal's relaxation began in space group R-3 with 8 atoms in the primitive cell, and didn't keep that symmetry.", "The magnetic order is undecided, since the lowest states are too close to rank with confidence.", "The gap depends on the order: in r²SCAN+U and on the same k-points, another state, with opposed spins and no net moment, has a gap that is 0.07 eV wider."]}, "run_times": {"this_property": ["r²SCAN+U single point, 18 runs (spin-polarised): from 4 s (16 atoms, 40 k-points) to 26 s (32 atoms, 18 k-points) on 16 vCPUs, summing to 4.0 min.", "r²SCAN+U single point, 2 runs (16 atoms, 36 k-points, spin-polarised): 26 to 34 s each on 4 vCPUs (Intel Xeon).", "UppASD, classical Heisenberg Monte Carlo temperature scan with the model's ground state (1 spin and 3 couplings per cell, supercells of some thousands of spins): 30 s on 16 vCPUs (AMD EPYC).", "Together these used 76 vCPU-minutes."]}}